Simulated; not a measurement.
{"formula": "Cs3IO5", "space_group": "Cmcm", "property": "point defect", "of": {"defect": "C on O's site", "site": ["O", "8f", 0, 0.1685, 0.5722]}, "method": {"name": "r²SCAN supercell at one k-point, searched from several starting structures in PBEsol, corrected for its size, and set against HSE06's band edges", "program": "VASP 6.6.1, with our DFT code for the band edges and the permittivity, and pydefect 0.10.1 for the correction", "known_error": "Twenty-four acceptors' levels were 0.26 eV from measured ones on average, and mostly too deep; formation energies were 0.5 eV off for Schottky and Frenkel pairs, nearly all in halides, and a like calculation of neutral oxygen vacancies was 0.8 eV off."}, "notes": ["The remaining notes are on the crystal's structure and ground state.", "The gap in r²SCAN is typically 20 to 30% too narrow, by our tests."], "caution": "Some of these results are doubtful; see the notes after them.", "values": {"stable_charges": null, "transition_levels": null, "formation_energy_with_fermi_level_at_valence_band_top_eV": null, "formation_energy_with_fermi_level_in_mid_gap_eV": null}, "structure": {"cell": {"a": 9.696, "b": 8.817, "c": 9.321}, "sites": [["Cs", "4c", 0, 0.2008, 0.25], ["Cs", "8e", 0.2711, 0, 0], ["I", "4c", 0, 0.7415, 0.25], ["O", "4c", 0, 0.5339, 0.25], ["O", "8f", 0, 0.1685, 0.5722], ["O", "8g", 0.1921, 0.7481, 0.25]], "relaxed_in": "r²SCAN", "starting_structure": "a calculated one from the Materials Cloud three-dimensional crystals database, as copied in the data set Massive Atomic Diversity"}, "ground_state": {"method": "r²SCAN", "program": "our DFT code", "energy_above_hull_meV_per_atom": 0, "magnetic_order": "none"}, "notes_on_the_results": {"notes": ["Charges from +4 to −2 were calculated, in a supercell of 54 atoms whose images lie 9.7 Å apart. There, at one mean-value k-point, away from Γ, VASP relaxed 24 defect structures with PBEsol, and then, with r²SCAN, the best at each charge that the defect held. A relaxation stops, often at its first step in the second functional, once it is predicted to gain under 4 meV more in the first or 8 meV in the second, and that gain is counted. One that runs out of steps may have up to 50 meV left. The size correction (after Kumagai and Oba) uses a static permittivity of 7.9 to 9.3 by axis. Of two sites it is on the one that is lowest at a charge of −2, by 0.11 eV in PBEsol. Its other charges were started only there, and on another site its levels may differ.", "The band edges are HSE06's, by our DFT code, 4.0 eV apart. Aligned by the mean electrostatic potential, HSE06's valence-band top lies 0.86 eV below r²SCAN's, and its conduction-band bottom 0.34 eV above r²SCAN's, whose gap is 2.77 eV with the supercell's settings. These values leave out spin–orbit coupling, which hardly changes the ground state's gap. Unless it is said below, a deep level stays put while those edges move, so its depth changes by that edge's shift.", "The defect's levels aren't settled, since at a charge of −1 a run didn't finish or didn't settle, and at a charge of +2, +1 and −2 the whole cell rearranged. Started from the same rearrangement, the perfect supercell gains nothing that matters in PBEsol, so the rearrangement is the defect's own, and reaches too far for this cell.", "The study goes on without counting those runs of the defect, so none of the numbers below is settled. That leaves no calculated state at a charge of +2, though one there may be stable. It may lie far lower, so any formation energy below may be far too high, and any charge beyond those that were calculated is a guess. As the Fermi level rises through the gap, the defect's charge goes from +1 to 0, then −1. (+1/0) lies 1.93 eV above the valence-band top and 2.05 eV below the conduction-band bottom. (0/−1) lies 3.09 eV above the valence-band top and 0.89 eV below the conduction-band bottom.", "At a charge of −1, with one unpaired electron and 94% of the atoms' spin on four O and one I, it has 1 O at 1.16 Å, where O had 1 I at 1.84 Å (of which 1 I is now 2.58 Å away), and lies 2.3 Å off the site, and one O atom has moved 1.4 Å off its site. At a charge of 0, it has 1 O at 1.16 Å, where O had 1 I at 1.84 Å (of which 1 I is now 2.61 Å away), and lies 2.2 Å off the site, and one O atom has moved 1.4 Å off its site. At a charge of +1, with one unpaired electron and 89% of the atoms' spin on two O and one I, it has 1 O at 1.14 Å, where O had 1 I at 1.84 Å (of which 1 I is now 2.66 Å away), and lies 2.4 Å off the site, and one O atom has moved 1.3 Å off its site.", "Formation energy, not settled: 7.95 eV with the Fermi level in mid-gap (6.01 eV at the valence-band top and 7.05 eV at the conduction-band bottom), with chemical potentials, counted from the elements at 0 K, of −5.42 eV for C and −0.89 eV for O, in equilibrium with solid Cs₅IO₆ (structure by analogy), solid CsI from the Materials Project and solid Cs₂CO₃ from the Materials Project. By these energies the crystal can't form from I₂ and O₂ at 1000 K and 1 bar (−1.06 eV for I and −1.10 eV for O), so the growth that needs the least of those gases is taken, whether or not it is the best.", "At a charge of +1 the defect can capture an electron from the conduction-band bottom, which frees 2.05 eV. Its luminescence isn't settled, since its levels aren't, so these numbers are only for information. The atoms then move, by 4.5 amu^½ Å in mass-weighted distance, and give 1.07 eV to phonons, so the emission peaks at 0.97 eV. Of that relaxation, 0.40 eV is the correction for the cell's size, mostly for the ions' polarisation beyond it. The motion and its forces are only those within the cell. By the forces that set off that motion, the phonons' mean energy is 78 meV, and so the Huang–Rhys factor is 14. That makes the band 0.68 eV wide at half its height in the cold, and 0.72 eV at 300 K. The two states' parabolas cross 0.22 eV up, which is the classical barrier to capture without light. Any error in HSE06's gap passes into these energies.", "At a charge of +4, +2, +1, −1 and −2 at least one starting structure didn't settle, or rearranged the whole cell, and is left out. It didn't settle on every site, so a lower one may have been missed.", "These further numbers aren't settled. States at a charge of +2, +1 and −2 aren't counted, since the whole cell rearranged. If they are counted, then by r²SCAN's own states, at +2, +1, 0, −1 and −2, (+2/+1) lies 1.37 eV above the valence-band top, (+1/−1) lies 0.68 eV below the conduction-band bottom and (−1/−2) lies 0.46 eV below the conduction-band bottom. The formation energy in mid-gap is then 6.42 eV, under the conditions of growth that favour the defect most.", "At a charge of −1, 0 and +1 it has moved so far that it is really an interstitial beside a vacancy. Only the nearest neighbours are listed, so longer bonds may be left out."]}, "run_times": {"this_property": ["Our DFT code, r²SCAN single point (18 atoms, 32 k-points): 17 s on 4 vCPUs (AMD EPYC).", "Our DFT code, HSE06 single point (18 atoms, 32 k-points): 71 s on 16 vCPUs (AMD EPYC).", "Our DFT code, r²SCAN single point with band energies (18 atoms, 64 k-points, bands at 4 k-points): 28 s on 4 vCPUs (AMD EPYC).", "Our DFT code, r²SCAN DFPT Γ-point phonons, permittivity and Born charges with their ground state (18 atoms, 36 k-points, further k-points of its own for the field's response): 55 s on 16 vCPUs (Intel Xeon).", "pydefect, finite-size charge corrections, 23 runs: 2 to 4 s each on 4 vCPUs, summing to 55 s.", "Its runs, timed or not, include those on the perfect crystal, and any on an element, but not those behind its hull of competing phases."]}}